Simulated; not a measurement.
{"film": "amorphous InGaZnO₄ of low density (5.24 g/cm³)", "defect": "an oxygen vacancy", "method": "Plane-wave PAW DFT in VASP 6.6.1, with the potentials In_d, Ga_d_GW, Zn, O and H, at 450 eV, in a periodic amorphous cell of about 72 metal atoms, made self-consistent at the one k-point (¼, ¼, ¼). Each run begins with a rough one in PBEsol, which in a charged cell gives a BRMIX warning, as it starts from neutral atoms. Every run is a single point at a structure that r²SCAN relaxed in our DFT code, in a cell that a learned potential had quenched. A defect's structure is a minimum from a search about one site. It needn't be the lowest there, nor its charge the stable one. The cell has one defect for about 100 O, and a uniform background cancels any charge. Its O are matched to the perfect film's by the least movement, which also names any vacant site, and a distance from the defect is from the nearest of that site and its H. The O K edge is the absorption of X-rays by one O's 1s electron, in the dipole approximation, as the mean of three polarisations. The cell is made self-consistent, without spin, with a whole 1s electron or half of one taken from that O and from the cell, in the meta-GGA r²SCAN or LAK. With that density held, the empty levels are found at four special k-points. A line's energy is its level, plus the cost in total energy of the whole hole in the same functional, plus one constant for each method, which puts crystalline ZnO's highest peak at 537.6 eV, the median of seven published spectra, which span 1.1 eV. Lines are Gaussians, 1 eV wide at half height, and there are no vibrations or excitations of a second electron. Everything is for 528 to 548 eV. The edge is where the cross-section first reaches 0.25 Mb, the mean energy is weighted by it, and a peak is a maximum that stands out by 3% of the highest. An initial-state shift is the depth of r²SCAN's 1s level with no hole, less the mean in the perfect cell. For that, the levels of the half of the atoms that lie furthest from the defect are aligned with the perfect cell's. The O is the hydroxyl's, or at a vacancy the one within 4 Å whose level the vacancy changes most, up or down. It's compared with the O at the same site of the perfect film. A film's spectrum would be the mean over all its O. In, Ga and Zn count as bonded to O within 2.65, 2.35 and 2.5 Å, and to H within 2.45, 2.2 and 2.25, and H to O within 1.3.", "film's_making": "The film is modelled by 8 cubic, periodic and stoichiometric cells of 168 atoms, with no surface and no hydrogen of their own. A learned potential cooled each from a melt, at 10 K/ps from 1,900 to 700 K, in a swollen box that it then released, which left it less dense, with wider voids. r²SCAN relaxed the cells to zero pressure, though a cube keeps a shear stress of about 1 GPa, and aged them: it put a vacancy (neutral, and +2) or a proton at each O, or a hydride beside each metal atom, relaxed, undid that and relaxed again, and kept any form that was over 0.04 eV lower with no O–O or metal–metal bond. A wider search can still find lower ones. A sputtered or ALD film isn't made so, and its structure may differ.", "known_errors": "At three sites in r²SCAN with a whole hole, a 3×3×3 mesh in place of the four k-points changed the cross-section by 1% on average, and moved the edge and peaks by at most 0.1 eV, though a faint peak can come or go. No larger cell was tried, and no second code has repeated a spectrum.", "lab_check": "Six measured peaks of crystalline β-Ga₂O₃, In₂O₃ and Mg(OH)₂ were compared with our nearest ones. On the scale that we had fixed beforehand, from the highest peaks of ZnO and MgO, r²SCAN's with a whole hole were 1.0 eV off on average, or 30% of the peaks' spacing, which misses our bar of 15%. That matched different peaks of MgO, so after seeing the spectra we set the scale here on ZnO alone. On it the miss is 0.5 eV (15%) with a whole hole in either functional, which is no fresh test. Half a hole does as well on the oxides, but gives no separate first peak in the hydroxide. The heights weren't checked, and we found no measured spectrum of a film like these or of a defect.", "series": "O K edges: oxygen vacancies in amorphous InGaZnO₄ of low density (5.24 g/cm³)", "cell": {"name": "cell 3, site 156", "atoms_with_no_defect": "In24 Ga24 Zn24 O96", "side_Å": 13.47, "film's_density_g/cm³": 5.24}, "charge": "0", "metals_about_the_vacant_site_in_the_perfect_film": "Ga2Zn", "atoms_within_4_Å_of_the_defect_or_described_below,_by_their_numbers_in_this_cell,_xyz_in_Å": "the vacant site: 0.00 0.00 0.00; Zn 61: 0.43 0.01 1.38; Ga 31: 0.92 -1.16 -0.78; O 103: -1.56 0.78 1.84; Ga 27: -2.62 0.78 0.33; O 120: -2.03 1.84 -1.04; O 76: -2.76 -0.95 -0.33; O 152: 2.62 0.99 0.90; O 73: 0.59 -1.29 -2.65; O 127: 0.65 -3.04 -0.68; O 160: 0.63 3.20 0.46; O 92: 2.93 -1.18 -1.27; O 77: 1.22 0.04 3.22; Ga 40: 2.40 2.72 0.35; O 150: 0.47 -2.70 2.44; In 18: -0.76 3.51 -1.07; Ga 45: 0.94 -3.76 0.96", "O": "atom 76", "is": "the most changed O within 4 Å", "neighbours_(and_how_many_O_each_metal_has)": "Ga at 1.84 Å (4 O), Ga at 1.85 Å (4 O), In at 2.16 Å (5 O)", "from_the_defect_Å": 2.94, "in_the_perfect_film": "Ga at 1.83 Å (4 O), Ga at 1.83 Å (4 O), In at 2.20 Å (6 O)", "moved_from_there_Å": 0.15, "initial-state_shift_in_r²SCAN_eV": 0.62, "of_which_the_change_from_the_perfect_film_eV": 0.33, "absorption_in_the_perfect_film": {"cross-section_in_Mb_at_every_0.5_eV_from_528_eV": {"r²SCAN, whole hole": "0.00 0.00 0.00 0.00 0.00 0.00 0.01 0.03 0.09 0.21 0.44 0.80 1.07 1.16 1.13 1.07 0.91 0.80 0.85 0.86 0.76 0.68 0.60 0.51 0.45 0.42 0.44 0.46 0.46 0.42 0.38 0.36 0.37 0.37 0.36 0.35 0.32 0.31 0.30 0.31 0.34", "r²SCAN, half a hole": "0.00 0.00 0.00 0.00 0.00 0.01 0.02 0.06 0.11 0.17 0.28 0.51 0.77 0.97 1.13 1.18 1.05 0.92 1.03 1.18 1.14 0.98 0.79 0.66 0.58 0.56 0.59 0.63 0.58 0.51 0.48 0.47 0.46 0.44 0.43 0.40 0.38 0.36 0.35 0.38 0.37", "LAK, whole hole": "0.00 0.00 0.00 0.00 0.00 0.00 0.01 0.05 0.12 0.26 0.52 0.87 1.06 1.09 1.05 1.03 0.94 0.83 0.80 0.73 0.66 0.61 0.55 0.49 0.44 0.43 0.45 0.46 0.44 0.40 0.37 0.37 0.37 0.36 0.34 0.32 0.31 0.30 0.30 0.32 0.34"}, "peaks_in_eV_(and_Mb)": {"r²SCAN, whole hole": "534.5 (1.17), 537.3 (0.88), 541.7 (0.46)", "r²SCAN, half a hole": "535.4 (1.18), 537.6 (1.19), 541.4 (0.63)", "LAK, whole hole": "534.4 (1.09)"}, "edge_eV": {"r²SCAN, whole hole": 532.62, "r²SCAN, half a hole": 532.89, "LAK, whole hole": 532.47}, "mean_energy_eV": {"r²SCAN, whole hole": 538.56, "r²SCAN, half a hole": 539.01, "LAK, whole hole": 538.49}}, "absorption_with_the_defect": {"cross-section_in_Mb_at_every_0.5_eV_from_528_eV": {"r²SCAN, whole hole": "0.00 0.00 0.00 0.00 0.00 0.00 0.01 0.06 0.16 0.31 0.55 0.90 1.00 0.92 0.92 0.96 0.90 0.84 0.85 0.80 0.76 0.72 0.66 0.61 0.57 0.54 0.50 0.44 0.40 0.39 0.40 0.39 0.36 0.35 0.34 0.33 0.30 0.31 0.34 0.35 0.35", "r²SCAN, half a hole": "0.00 0.00 0.00 0.00 0.00 0.01 0.04 0.11 0.19 0.25 0.38 0.66 0.88 0.97 1.04 1.00 0.87 0.87 0.96 0.98 1.01 0.98 0.92 0.85 0.79 0.72 0.64 0.58 0.53 0.51 0.51 0.48 0.45 0.43 0.41 0.38 0.37 0.38 0.39 0.40 0.40", "LAK, whole hole": "0.00 0.00 0.00 0.00 0.00 0.00 0.02 0.07 0.19 0.35 0.63 0.92 0.92 0.85 0.91 0.95 0.89 0.83 0.80 0.74 0.70 0.68 0.63 0.60 0.56 0.53 0.49 0.42 0.37 0.37 0.39 0.38 0.35 0.34 0.34 0.33 0.30 0.32 0.35 0.35 0.35"}, "peaks_in_eV_(and_Mb)": {"r²SCAN, whole hole": "533.9 (1.01), 535.5 (0.96)", "r²SCAN, half a hole": "535.1 (1.04), 538.0 (1.01)", "LAK, whole hole": "533.7 (0.95), 535.4 (0.95)"}, "edge_eV": {"r²SCAN, whole hole": 532.31, "r²SCAN, half a hole": 532.53, "LAK, whole hole": 532.21}, "mean_energy_eV": {"r²SCAN, whole hole": 538.6, "r²SCAN, half a hole": 539.0, "LAK, whole hole": 538.57}}, "change_from_the_perfect_film_eV": {"edge": {"r²SCAN, whole hole": -0.31, "r²SCAN, half a hole": -0.36, "LAK, whole hole": -0.26}, "mean energy": {"r²SCAN, whole hole": 0.04, "r²SCAN, half a hole": -0.02, "LAK, whole hole": 0.08}}, "run_times": ["r²SCAN ground state, with core levels and field gradients, in VASP, 2 runs (167 to 168 atoms): 597 to 925 s each on 16 vCPUs (AMD EPYC, Intel Xeon).", "r²SCAN single point with a core hole, and its absorption at that density, in VASP, 2 runs (167 to 168 atoms): 2,318 to 3,570 s each on 16 vCPUs (Intel Xeon).", "r²SCAN single point with half a core hole, and its absorption at that density, in VASP, 2 runs (167 to 168 atoms): 1,710 to 2,189 s each on 16 vCPUs (Intel Xeon).", "LAK single point with a core hole, and its absorption at that density, in VASP, 2 runs (167 to 168 atoms): 2,180 to 3,352 s each on 16 vCPUs (AMD EPYC, Intel Xeon).", "LAK ground state, with core levels and field gradients, in VASP, 2 runs (167 to 168 atoms): 799 to 880 s each on 16 vCPUs (AMD EPYC, Intel Xeon)."]}